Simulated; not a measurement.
{"formula": "BaZrO3", "space_group": "Pm-3m", "property": "the elastic constants, and the bulk, shear and Young's moduli", "method": {"name": "small strains, starting from the crystal as relaxed in r²SCAN", "program": "our DFT code", "run_in": "r²SCAN", "as_run": ["Our DFT code strained the relaxed crystal, in r²SCAN."], "in_general": "The cell is strained slightly along each independent direction, its atoms are relaxed, and the elastic constants are read from the stresses, in the ground state's own method and magnetic order. The moduli are Hill's means for a dense polycrystal at 0 K. They say how a perfect crystal gives at first, and nothing of when it yields or breaks. Our DFT code, VASP or ABINIT gives the forces and stresses, and our own scripts fit the constants to them. Outside our DFT code they also relax the atoms, and they correct VASP's stress for its cutoff."}, "notes": ["Our DFT code strained the relaxed crystal, in r²SCAN."], "values": {"bulk_modulus_in_GPa": 163, "shear_modulus_in_GPa": 101, "Young's_modulus_in_GPa": 250}, "structure": {"cell": {"a": 4.205}, "sites": [["Ba", "1a", 0, 0, 0], ["Zr", "1b", 0.5, 0.5, 0.5], ["O", "3c", 0, 0.5, 0.5]], "relaxed_in": "r²SCAN", "starting_structure": "a measured one from the Crystallography Open Database"}, "notes_on_the_results": {"notes": ["Elastic constants in GPa (atoms relaxed under strains of about 1%): C₁₁ = 319, C₁₂ = 85.6, C₄₄ = 91.0.", "A polycrystal, by Hill's mean: bulk modulus 163 GPa, shear modulus 101 GPa, Young's modulus 250 GPa, Poisson's ratio 0.24."]}, "run_times": {"this_calculation": ["Our DFT code, r²SCAN relaxation in a fixed cell for the elastic constants, 2 runs (5 atoms, 256 k-points, 1 step): 5 to 6 s each on 4 vCPUs (Intel Xeon)."]}}